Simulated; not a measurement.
{"formula": "ZrRhCu", "space_group": "Imm2", "property": "optical response and colour of a metal", "method": {"name": "r²SCAN", "program": "dft", "known_error": "In our tests on 21 metals, its reflectance near 633 nm missed the measured one by 4 percentage points in the median, but by 19 to 28 in copper, TiN and AuAl₂, and in an earlier test by 38 in VN."}, "notes": ["The spectrum is that of independent particles, without local fields or spin–orbit coupling. The free electrons' damping isn't calculated, but taken as 0.1 eV. The transitions between bands are smeared by 0.1 eV, and their lifetimes, which would smooth peaks and dips, are left out.", "A reflectance is a flat surface's at normal incidence, and the colour is that of its mirror reflection in daylight. They and ε are means over polarisations. The film is free-standing and has that mean ε, and the sunlight is AM1.5G. The sphere is far smaller than the wavelength, and a value for a range is a mean over photon energy.", "r²SCAN puts the filled d bands of Cu too high, so any transitions from them begin too low, in a true metal by some tenths of an eV.", "The lowest plasmon is taken as the first energy at which ε₁ rises through zero with an ε₂ under 2, or under 5 if that zero is sharp. The strongest peak of energy loss can lie far higher. Over 8 eV ε₁ often grazes zero, so the plasmon can be many eV wide, and another zero could have counted. Its energy hasn't been tested against measurement."], "values": {"unscreened_plasma_energy_of_free_electrons_eV": 4.05, "least_unscreened_plasma_energy_over_polarisations_eV": 3.45, "polarisation_of_plasmon_and_onset": "along b", "lowest_plasmon_eV": 11.94, "interband_onset_eV": null, "reflectance_percent": {"450 nm": 49, "550 nm": 44, "633 nm": 45, "650 nm": 46}, "permittivity_at_633_nm": {"ε1": 9.7, "ε2": 16}, "interband_ε2": {"0.5 eV": 22, "0.75 eV": 45, "1 eV": 24, "1.25 eV": 13, "1.5 eV": 12, "2 eV": 15, "3 eV": 20, "5 eV": 13}, "colour_CIELAB": {"L*": 72, "a*": 2, "b*": -5, "C*": 5}, "sunlight_absorbed_by_an_opaque_piece_percent": 50, "daylight_through_a_10_nm_film_percent": 27, "width_of_hyperbolic_range_eV": 0.0, "absorption_of_a_small_sphere_in_water_um2_per_um3": {"400 to 700 nm": 9.4, "700 to 1350 nm": 5.9}, "mean_interband_ε2_from_800_to_2500_nm": 25}, "structure": {"cell": {"a": 3.208, "b": 3.522, "c": 8.387}, "sites": [["Zr", "2a", 0, 0, 0], ["Rh", "2a", 0, 0, 0.337], ["Cu", "2a", 0, 0, 0.6729]], "relaxed_in": "r²SCAN", "starting_structure": "a calculated one from the Alexandria database"}, "ground_state": {"method": "r²SCAN", "program": "dft", "energy_above_hull_meV_per_atom": 67, "magnetic_order": "none"}, "notes_on_the_results": {"notes": ["The free electrons' plasma energy is 4.05 eV (3.4 along a, 5.0 along b and 3.5 along c). The plasmon is given for light polarised along b, where the crystal conducts best. That polarisation's ε₁ first rises through zero at 1.56 eV, but with an ε₂ of 11 that is too damped to count as a plasmon. The lowest zero that is sharp, or has little loss, is the plasmon at 11.94 eV.", "Up to 8 eV, the mean ε₂ of the transitions between bands has local peaks of 46 at 0.8 eV and 23 at 3.8 eV. For light polarised along b, the ε₂ of the transitions between bands is already over 1 at 0.3 eV, the lowest energy that is looked at, so no onset is given. A clear window, in which it stays under 1 just above the plasmon, is looked for only where the plasmon lies under 5 eV.", "At 633 nm, depending on the polarisation, it reflects 50% along a, 42% along b and 44% along c, a contrast of 8 points.", "Between 0.5 and 5 eV, a small sphere of it in water absorbs with its most prominent peak at 1.50 eV, where its cross-section for each volume is 7.8 μm² per μm³ and ε is −2.6 + 11i for the polarisation that absorbs most. By 5 eV that cross-section has risen further, to 43. The sphere's plasmon needs ε₁ near −3.5 and a small ε₂.", "From 0.49 eV to 1.55 eV, ε₁ is negative for one polarisation and positive for another, and that is the widest of several such stretches. But to count as hyperbolic it has to be larger in size than ε₂ in both, and no such range is 0.05 eV wide. Within that stretch it comes nearest at 1.29 eV, where ε is 11 + 15i along a, −13 + 14i along b and 8.9 + 9.3i along c.", "The remaining notes are on the crystal's structure and ground state.", "Another structure of this formula, one from Alexandria in space group Cmcm, lies 58 meV per atom below the crystal."]}, "run_times": {"this_property": ["r²SCAN single point with independent-particle optics (3 atoms, 1,280 k-points, 640-point k-mesh for the optics, 51 bands, k·p interpolation between the k-points): 58 s on 4 vCPUs (Intel Xeon)."]}}